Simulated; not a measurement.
{"formula": "KSnPS4", "space_group": "P2_1/c", "property": "point defect", "of": {"defect": "interstitial Sn"}, "method": {"name": "r²SCAN supercell at one k-point, searched from several starting structures in PBEsol, corrected for its size, and set against HSE06's band edges", "program": "VASP 6.6.1, with our DFT code for the band edges and the permittivity, and pydefect 0.10.1 for the correction", "known_error": "This sort of defect wasn't checked systematically, but donors' levels deeper than 0.1 eV were 0.4 eV from measured ones on average, and anion vacancies' 0.6 eV; formation energies were 0.5 eV off for Schottky and Frenkel pairs, nearly all in halides, and a like calculation of neutral oxygen vacancies was 0.8 eV off."}, "notes": ["Charges from +4 to 0 were calculated, in a supercell of 56 atoms whose images lie 11.1 Å apart. There, at one mean-value k-point, away from Γ, VASP relaxed 19 defect structures with PBEsol, and then, with r²SCAN, the best at each charge that the defect held. A relaxation stops, often at its first step in the second functional, once it is predicted to gain under 4 meV more in the first or 8 meV in the second, and that gain is counted. One that runs out of steps may have up to 50 meV left. The size correction (after Kumagai and Oba) uses a static permittivity of 7 to 31 by axis.", "The band edges are HSE06's, by our DFT code, 2.6 eV apart. Aligned by the mean electrostatic potential, HSE06's valence-band top lies 0.25 eV below r²SCAN's, and its conduction-band bottom 0.19 eV above r²SCAN's, whose gap is 2.12 eV with the supercell's settings. These values leave out spin–orbit coupling, which narrows the ground state's gap by 0.02 eV. Unless it is said below, a deep level stays put while those edges move, so its depth changes by that edge's shift.", "Each charge's spin was chosen at a k-point that splits degenerate levels, and in PBEsol unless another came close there, so a higher one may be the true one. Only its likeliest places were calculated, so a lower one may have been missed. Only the nearest neighbours are listed, so longer bonds may be left out.", "The remaining notes are on the crystal's structure and ground state.", "The gap in r²SCAN is typically 20 to 30% too narrow, by our tests."], "caution": "Some of these results are doubtful; see the notes after them.", "values": {"stable_charges": null, "transition_levels": null, "formation_energy_with_fermi_level_at_valence_band_top_eV": null, "formation_energy_with_fermi_level_in_mid_gap_eV": null}, "structure": {"cell": {"a": 6.928, "b": 12.227, "c": 11.417, "beta": 128.96}, "sites": [["K", "4e", 0.1074, 0.1049, 0.3716], ["Sn", "4e", 0.299, 0.6285, 0.6148], ["P", "4e", 0.3437, 0.1621, 0.1336], ["S", "4e", 0.1293, 0.2354, 0.6458], ["S", "4e", 0.127, 0.0833, 0.9276], ["S", "4e", 0.3886, 0.75, 0.8494], ["S", "4e", 0.4911, 0.5466, 0.1963]], "relaxed_in": "r²SCAN", "starting_structure": "a measured one from the Crystallography Open Database"}, "ground_state": {"method": "r²SCAN", "program": "our DFT code", "energy_above_hull_meV_per_atom": 0, "magnetic_order": "none"}, "notes_on_the_results": {"notes": ["The defect's levels aren't settled, since at a charge of +4 the whole cell rearranged. Started from the same rearrangement, the perfect supercell gains nothing that matters in PBEsol, so the rearrangement is the defect's own, and reaches too far for this cell.", "The study goes on without counting those runs of the defect, so none of the numbers below is settled. As the Fermi level rises through the gap, the defect's charge goes from +4 to +2, then 0. (+4/+2) lies 0.24 eV above the valence-band top and 2.32 eV below the conduction-band bottom. It takes more than one electron at once (negative U), and there the charge +3 lies 0.22 eV higher. (+2/0) lies 1.38 eV above the valence-band top and 1.18 eV below the conduction-band bottom. It takes more than one electron at once (negative U), and there the charge +1 lies 0.23 eV higher.", "At a charge of +2, it has 3 S at 2.61 to 2.76 Å and 1 Sn at 2.86 Å, and one Sn atom has moved 0.8 Å away from it. At a charge of +4, it has 4 S at 2.48 to 2.65 Å and 1 Sn at 2.86 Å, and one S atom has moved 1.1 Å towards it. At a charge of 0, it has 2 S at 2.43 to 2.74 Å and 1 P at 2.61 Å, and one S atom has moved 1.7 Å off its site.", "Formation energy, not settled: 1.91 eV with the Fermi level in mid-gap (−1.12 eV at the valence-band top and 2.11 eV at the conduction-band bottom), under the conditions of growth that favour the defect most, with a chemical potential, counted from the element at 0 K, of −0.42 eV for Sn, in equilibrium with elemental P, solid K₄P₂S₆ from the Materials Project and solid SnS from the Materials Project. Under the conditions that favour it least, it costs 0.50 eV more. Where the energy is below zero, the defect would form until it had moved the Fermi level.", "At a charge of +1 the defect can capture an electron from the conduction-band bottom, which frees 1.41 eV. Its luminescence isn't settled, since its levels aren't, so these numbers are only for information. The atoms then rearrange, by 40.0 amu^½ Å in mass-weighted distance, and give 0.71 eV to phonons, so the emission peaks at 0.70 eV. Of that relaxation, 0.23 eV is the correction for the cell's size, mostly for the ions' polarisation beyond it. The motion and its forces are only those within the cell. An atom moves by 1.5 Å or more, so that distance is too long if a like site lies nearer. By the forces that set off that motion, the phonons' mean energy is 20 meV, and so the Huang–Rhys factor is 36. That makes the band 0.28 eV wide at half its height in the cold, and 0.46 eV at 300 K. The two states' parabolas cross 0.17 eV up, which is the classical barrier to capture without light. Any error in HSE06's gap passes into these energies. This capture is at the level (+1/0), 1.15 eV above the valence-band top and 1.41 eV below the conduction-band bottom. That isn't among the levels above, since the state at a charge of +1 misses being stable by 0.23 eV where it comes nearest. In that state, with one unpaired electron and 69% of the atoms' spin on two Sn and one S, it has 4 S at 2.67 to 3.13 Å and 1 Sn at 2.90 Å, and one Sn atom has moved 1.3 Å away from it.", "At a charge of +4, +2, +1 and 0 at least one starting structure didn't settle, or rearranged the whole cell, and is left out. No run was made at a negative charge, since the search stops where PBEsol shows no level of the defect's own for more electrons, so such a state isn't ruled out. That near the valence-band top, and at so high a charge, (+4/+2) may not lie in the gap at all, given the error of the correction for the cell's size.", "These further numbers aren't settled. Another state at a charge of +4 isn't counted, since the whole cell rearranged. If it is counted, then by r²SCAN's own states, at +4, +3, +2, +1 and 0, (+4/+2) lies 0.46 eV above the valence-band top.", "The remaining notes are on the crystal's structure and ground state.", "Its volume ends 8% larger than in the measured structure from which it began, which is beyond the usual error."]}, "run_times": {"this_property": ["Our DFT code, r²SCAN single point (28 atoms, 12 k-points): 18 s on 4 vCPUs (Intel Xeon 6975P-C).", "Our DFT code, HSE06 single point with band energies (28 atoms, 12 k-points, bands at 1 k-point): 3.4 min on 32 vCPUs (Intel Xeon).", "Our DFT code, r²SCAN single point with band energies (28 atoms, 45 k-points, bands at 4 k-points): 25 s on 4 vCPUs (AMD EPYC 9R45).", "Our DFT code, r²SCAN DFPT Γ-point phonons, permittivity and Born charges with their ground state (28 atoms, 24 k-points, further k-points of its own for the field's response): 8 s on one H100 GPU.", "Our DFT code, r²SCAN DFPT Γ-point phonons with their ground state (28 atoms, 84 k-points): 4.1 min on 16 vCPUs (AMD EPYC).", "pydefect, finite-size charge corrections, 21 runs: 2 to 3 s each on 4 vCPUs, summing to 57 s.", "Its runs, timed or not, include those on the perfect crystal, and any on an element, but not those behind its hull of competing phases."]}}